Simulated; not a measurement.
{"formula": "Ba2EuCu3O7", "space_group": "Pmmm", "property": "Bader charges", "method": {"name": "r²SCAN, with Bader's analysis of the density", "program": "our DFT code", "known_error": "In our tests on over 100 crystals, our DFT code's and VASP's mean charges of an element differed by 0.01 e in the median, and by about 0.3 e at most, in perchlorates, where our DFT code's match a calculation with all the electrons."}, "notes": ["Sites are numbered by element in the order of the structure's list, and are given only where an element's atoms differ by 0.05 e or more.", "A Bader charge is not an oxidation state: in a salt it's usually smaller, and in an alloy it also counts how the atoms share the space.", "Our own script averages the atoms' charges, and gives any maximum of the density on a bond between two like atoms of a non-metal or metalloid to those atoms.", "Electrons between the atoms, as in an electride, count as an atom's unless the density has a maximum there.", "The remaining notes are on the crystal's structure and ground state.", "r²SCAN puts Eu's filled 4f levels too high, which narrows the gap of a compound of divalent Eu or closes it, and its volume can be 5% too small. It also binds trivalent Eu too weakly, by about 0.6 eV for each Eu atom beyond its usual error, in our test against measurement. r²SCAN binds monovalent Cu in oxides too weakly against divalent Cu and the metal, by about 0.1 eV for each Cu atom in our test against measurement. So it makes Cu₂O unstable against CuO and Cu, though the real one is stable.", "Without a U, r²SCAN can turn an insulating oxide or halide with moments into a metal.", "r²SCAN can give a metal moments that are too large, or that the real one lacks, and can choose the wrong order."], "caution": "The crystal's structure or ground state is in some doubt; see the notes after the results.", "values": {"mean_charges_e": {"Ba": 1.56, "Eu": 2.05, "Cu": 1.11, "O": -1.22}, "charges_of_unlike_sites_e": {"Cu1": 1.08, "Cu2": 1.13, "O1": -1.16, "O2": -1.22, "O3": -1.22, "O4": -1.23}, "mean_basin_volumes_Å3": {"Ba": 21.8, "Eu": 14.2, "Cu": 10.5, "O": 12.1}}, "structure": {"cell": {"a": 3.841, "b": 3.882, "c": 11.678}, "sites": [["Ba", "2q", 0, 0, 0.319], ["Eu", "1a", 0, 0, 0], ["Cu", "1h", 0.5, 0.5, 0.5], ["Cu", "2t", 0.5, 0.5, 0.1484], ["O", "1d", 0.5, 0, 0.5], ["O", "2r", 0, 0.5, 0.1269], ["O", "2s", 0.5, 0, 0.1265], ["O", "2t", 0.5, 0.5, 0.3419]], "relaxed_in": "r²SCAN", "starting_structure": "a calculated one from the Materials Project"}, "ground_state": {"method": "r²SCAN", "program": "our DFT code", "energy_above_hull_meV_per_atom": 1, "magnetic_order": "antiferromagnetic"}, "notes_on_the_results": {"notes": ["The remaining notes are on the crystal's structure and ground state.", "Its Eu has a moment of about 6 μB, which marks it as trivalent, or nearly so. The real trivalent ion has no moment in its ground state, since its orbital moment, which is left out here, cancels its spin. r²SCAN also puts its one empty majority-spin 4f level at or just above the Fermi level, which closes any real gap or makes it far too narrow."]}, "run_times": {"this_property": ["Our DFT code, r²SCAN single point with Bader charges (26 atoms, 243 k-points, spin-polarised): 74 s on 16 vCPUs (AMD EPYC)."]}}